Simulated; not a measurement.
{"formula": "La3GaP", "space_group": "C2/m", "property": "plasma frequency and Fermi velocity", "method": {"name": "r²SCAN+rVV10", "program": "The DFT code and BoltzTraP2 26.3.1", "known_error": "In our tests on 28 metals, its plasma frequencies missed the measured ones by 13% in the median and were mostly too high, most of all in the magnets Fe and FeSn, at 1.7 and 2.6 times the measured."}, "notes": ["BoltzTraP2 interpolated the bands from 680 irreducible k-points. The sums over the Fermi surface are at 300 K, without spin–orbit coupling. The plasma frequency is Drude's, unscreened. All electrons are taken to have one mean free path λ, which isn't calculated. Correlations that make electrons heavier are left out.", "These are the figures of the magnetic order that is given, and can change much with that order.", "The remaining notes are on the crystal's structure and ground state.", "r²SCAN+rVV10 can give a metal moments that are too large, or that the real one lacks, and can choose the wrong order."], "caution": "The crystal's structure or ground state is in some doubt; see the notes after the results.", "values": {"plasma_frequency_eV": 1.38, "rms_fermi_velocity_1e5_m_per_s": 1.77, "resistivity_times_mean_free_path_1e-16_ohm_m2": 49.5, "lowest_plasma_frequency_eV": 0.97, "highest_plasma_frequency_eV": 1.93, "resistivity_times_mean_free_path_along_best_axis_1e-16_ohm_m2": 27.0, "resistivity_times_mean_free_path_along_worst_axis_1e-16_ohm_m2": 88.2}, "structure": {"cell": {"a": 15.059, "b": 4.335, "c": 9.495, "beta": 95.07}, "sites": [["La", "4i", 0.0323, 0, 0.3026], ["La", "4i", 0.2322, 0, 0.6594], ["La", "4i", 0.3683, 0, 0.0398], ["Ga", "4i", 0.4137, 0, 0.454], ["P", "4i", 0.1954, 0, 0.1541]], "relaxed_in": "r²SCAN+rVV10", "starting_structure": "a calculated one from the Alexandria database"}, "ground_state": {"method": "r²SCAN+rVV10", "program": "dft", "energy_above_hull_meV_per_atom": 87, "magnetic_order": "antiferromagnetic", "kind_of_order_is_decided_in_this_method": false}, "notes_on_the_results": {"notes": ["The plasma frequency is 1.93 eV along b, 1.00 at 10° from [10−1] and 0.97 at 16° from [101], with a root mean square of 1.38. On their own k-mesh, these sums have 0.71 states per eV and atom at the Fermi level.", "The resistivity times λ is 27.0 × 10⁻¹⁶ Ω m² along b, 82.1 at 14° from [10−1] and 88.2 at 12° from [101], with a harmonic mean of 49.5.", "The remaining notes are on the crystal's structure and ground state.", "The magnetic order is undecided, since the lowest states are too close to rank with confidence."]}, "run_times": {"this_property": ["r²SCAN+rVV10 single point with band energies, 8 runs (20 atoms, 162 k-points, spin-polarised): from 75 s (bands at 39 k-points) to 5.4 min (bands at 340 k-points) on 16 vCPUs, summing to 29 min.", "BoltzTraP2, band interpolation and Boltzmann transport, 4 runs (20 atoms, 26 bands): from 5 s (39 irreducible k-points) to 11 s (680 irreducible k-points) on 4 vCPUs (Intel Xeon), summing to 27 s.", "Together these used 7.6 vCPU-hours."]}}